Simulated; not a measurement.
{"title": "Selective deposition: binding and first reactions of MoCl₅ [molybdenum pentachloride] on dried amorphous SiO₂, with strained, exposed Si and 1.4 free OH per nm²", "notation": "A star marks what is bound to the surface.", "series": [{"series": "Selective deposition: MoCl₅ [molybdenum pentachloride] on each surface", "what_changes": "the surface"}, {"series": "Selective deposition: each precursor on dried amorphous SiO₂, with strained, exposed Si and 1.4 free OH per nm²", "what_changes": "the precursor"}], "method": {"slab": "The slab was cut from a glass that the learned potential PET-MAD-S 1.6 quenched from the melt, and that r²SCAN+rVV10 relaxed to zero stress. Its lower part is held, and the cut bonds there are capped with H or OH. That potential chose which silanols to condense, and annealed the top, and r²SCAN+rVV10 then chose among several forms. For this record DFT relaxed all but the 34 held atoms of the slab's 95 (Si₂₉H₈O₅₈), in a periodic cell of 12.05 by 12.04 Å at 91° (1.45 nm²) that is 30 Å high.", "dft": "Plane-wave PAW DFT, with a cutoff of 540 eV (around which the plane waves fade out), the Γ point alone, Gaussian smearing of 0.01 eV and a dipole correction. Each gas is one molecule in a box, at the same cutoff. Structures were converged on r²SCAN+rVV10's own forces, to 0.03 eV/Å unless a doubt says otherwise, by our optimiser, in which a learned potential only chooses the next point. Each energy is then a single point with a search for lower electronic states, magnetic ones included. The values in HSE06-D3(BJ), optB88-vdW and rev-vdW-DF2 are such single points on r²SCAN+rVV10's structures, and not those methods' own minima or saddles. ωB97M-V was run only where r²SCAN+rVV10 gives the slab a gap of over 1.2 eV in all the states concerned.", "search_for_poses": "Poses of the whole molecule were proposed by the learned potential PET-MAD-S 1.6.0 and another learned potential, from 208 starts and by brief heating. DFT relaxed 7 of the lowest. The bound state is the lowest that stayed whole, of those and of the reactions' own starts, and a lower one may exist.", "search_for_reactions": "The sorts of reaction were chosen by rule, from the molecule's groups and the face's sites. Each was searched with the potential PET-MAD (PET-MAD-S 1.6, learned from r²SCAN without spin), with D3(BJ) added, from many docked starts at a few sites of each kind and from the lowest poses, by climbing from half-made bonds and by driving them. A second search with a learned potential proposed further paths. DFT followed the likeliest paths of the likeliest sorts, going by their tops and by how firmly their products are held. A product is its own path's, and a lower one may lie at another site. No barrier was searched for between the gas, the bound state and a path's own start. A lower path, or another reaction altogether, may exist.", "states": "All of these are r²SCAN+rVV10's, unless a key names another method. An atom's number is its place in the cell, and a bonded neighbour is any atom within about 1.3 times the sum of the covalent radii, which at a saddle can be a mere contact. Energies count from the surface before the step, with any arriving gas far away. An imaginary wavenumber is from DFT's curvature along a direction that the optimiser's model gave, so its size is a lower limit. Atoms' moments are Hirshfeld's. A slab's gap and edges are those of the whole thin slab at its k-points, surface states and underside included, so they aren't the material's own. Where a molecule has no bound empty level, its LUMO is a state of its box. The dipole is the whole cell's, and is positive where its positive end is on top. Positions are those of the molecule and the atoms that hold it, with the vacuum along +z."}, "known_errors": ["This method's transition states missed our check against measurements: r²SCAN+rVV10 put 18 of 19, mostly of small molecules on silicon and metals, lower against the gas than experiments do, and was off by 0.38 eV on average (76% of their mean size, or 3.7 decades in a rate at 250 °C), and rev-vdW-DF2 by 0.30 eV (59%). A second check judged r²SCAN+rVV10's mean errors by pass marks that we fixed beforehand. Its measurements are mostly of small molecules, and its desorptions mostly of weakly bound ones, near 200 K. The 55 free-energy barriers to desorption from metals were 22% off, mostly too high, which passes, but is no better than guessing one value for all (rev-vdW-DF2 was 30% off, mostly too low, and misses). Without Au and Ag r²SCAN+rVV10's error is 32%, which would miss. The 31 on bare oxides and graphite were 18% off, which passes (rev-vdW-DF2 was 29% off, and misses). The 20 prefactors of desorption were 1.5 decades off, mostly too high, which only just passes, but is no better than guessing one value for all. The 16 free-energy barriers to a first reaction on metals were 26% off, mostly too low, which misses (rev-vdW-DF2 was 26% off, mostly too low, and misses). The 14 free-energy barriers to a layer's decomposition on metals were 51% off, mostly too high, which misses, and is no better than guessing one value for all (rev-vdW-DF2 was 50% off, and misses). The worst was four times too high, in a perfect layer that left its fragments no free site, and 3 more layers gave no value. The 10 chances that a precursor reacts at a collision were 4.2 decades off, too high in 8, which misses, and is no better than guessing one value for all (rev-vdW-DF2 was 4.0 decades off, too high in 8, and misses). About half of those references are our estimates from the dose that saturates a face, whereas the calculation is for its best site. The 12 chances that H₂ or CH₄ reacts at a collision with a metal were 1.6 decades off, too high in 12, which passes (rev-vdW-DF2 was 1.0 decades off, too high in 10, and passes). The 43 full layers' densities were 27% off, which misses. On metals the outcome was right for 42 of 43 molecules that react on heating, and 18 of 27 that leave whole, which misses. Another 5 of its slowest cases hadn't ended. No rate was checked for a precursor of Mo, Ru or Hf, on a native oxide, or for any precursor on a layer.", "In r²SCAN+rVV10, 39 bound states moved by 0.02 eV on average (1% of the binding), and by 0.2 eV at most. The tops of 34 fastest reactions moved by 0.11 eV (11% of the barrier): four were lower by 0.1 to 0.5 eV, and three were higher, the worst by 0.8 and 1.2 eV. Once a slower reaction's top fell by 0.5 eV, which made it the fastest. Both searches share their potentials and their rules for sites, so they can miss the same path.", "Outside the rates, energies are electronic ones, extrapolated to no smearing, with no zero-point, thermal or entropy terms and no spin–orbit coupling. They hold for this slab and coverage, and the slab's size wasn't varied for this case.", "The face is one ideal slab, without steps, defects or impurities other than any that its description names, and it carries one such molecule in each cell.", "These are calculated steps on ideal slabs, and no forecast of whether or where a film grows, even where the methods agree. A rule that we built on such steps called 22 of 50 published cases of selective deposition rightly (44%), where always saying “no selectivity” gets 25.", "The dried SiO₂ slab isn't in its lowest form. The values here count from the slab as it was prepared, unless they say otherwise."], "doubts": ["This is one patch of 1.5 nm² of one glass, whose sites differ from each other and from other patches'. It has strained small rings, and hollows about 5 Å deep. Its two silanols are a vicinal pair, with no hydrogen bond. One top Si is strongly flattened, and may be unusually reactive."], "binding": {"value": {"quantity": "adsorption energy, which is negative where it binds. With its sign turned it's the barrier to desorption, if none lies in the way of adsorption", "eV": {"HSE06-D3(BJ)": -1.08, "optB88-vdW": -1.01, "rev-vdW-DF2": -0.77}}, "relaxed_poses_above_the_lowest_in_r²SCAN+rVV10_eV": "0.00 (it reacted), 0.05 (it reacted), 2.19, 2.24, 2.29, 2.29, 2.40. These are the relaxations' own energies, before any search for a lower magnetic state.", "held_by": "1 bond between its Cl and the face's Si and 1 bond between its Mo and the face's O", "shortest_distances_Å": {"its Cl to the face's Si": 2.3, "its Mo to the face's O": 2.22}, "its_most_stretched_bond": "Mo–Cl, by 14%", "states": {"the surface alone": {"bonded_neighbours_Å": {"Si74": "O63 1.63, O93 1.64, O78 1.64, O77 1.68", "O91": "H92 0.96, Si72 1.62"}, "bader_charges_e": {"Si74": 3.33, "O91": -1.43}, "gap_eV": {"r²SCAN+rVV10": 5.8, "HSE06-D3(BJ)": 6.91}, "band_edges_from_the_vacuum_eV": {"r²SCAN+rVV10": {"highest_filled": -8.0, "lowest_empty": -2.2}, "HSE06-D3(BJ)": {"highest_filled": -8.93, "lowest_empty": -2.02}}, "dipole_e_Å": -0.41}, "the free molecule": {"bonded_neighbours_Å": {"Mo96": "Cl101 2.22, Cl100 2.24, Cl97 2.24, Cl99 2.31, Cl98 2.31", "Cl97": "Mo96 2.24"}, "bader_charges_e": {"Mo96": 2.08, "Cl97": -0.39}, "moments_muB": {"molecule": 1.0, "Mo96": 0.79}, "homo_lumo_gap_eV": {"r²SCAN+rVV10": 0.49, "HSE06-D3(BJ)": 1.66}}, "the bound molecule": {"bonded_neighbours_Å": {"Si74": "O78 1.67, O63 1.67, O77 1.74, O93 1.75, Cl97 2.30", "O91": "H92 0.97, Si72 1.69, Mo96 2.22", "Mo96": "O91 2.22, Cl101 2.24, Cl98 2.25, Cl99 2.26, Cl100 2.27, Cl97 2.54", "Cl97": "Si74 2.30, Mo96 2.54"}, "bader_charges_e": {"Si74": 3.3, "O91": -1.4, "Mo96": 2.16, "Cl97": -0.64, "sum over the atoms from the gas": -0.01}, "moments_muB": {"cell": 1.0, "Mo96": 0.82, "Cl101": 0.11}, "gap_eV": {"r²SCAN+rVV10": 0.74, "HSE06-D3(BJ)": 1.93}, "dipole_e_Å": -0.24}}, "vibrations": {"method": "r²SCAN+rVV10, harmonic, with imaginary wavenumbers written as negative", "moving_atoms": "HCl5MoOSi", "zero_point_energy_less_the_reactants_eV": 0.03, "wavenumbers_per_cm": [3736, 1069, 651, 625, 546, 498, 424, 417, 410, 377, 370, 351, 265, 234, 217, 181, 173, 160, 137, 130, 122, 88, 79, 72, 59, 31, 20]}, "positions_Å": "O63 7.07 3.02 13.30; Si72 8.46 5.61 14.63; Si74 7.44 2.61 14.87; O77 6.22 1.37 14.84; O78 8.72 1.61 15.28; O91 7.26 6.43 15.51; H92 7.20 7.39 15.36; O93 8.32 4.10 15.08; Mo96 5.41 5.72 16.49; Cl97 6.20 3.31 16.68; Cl98 4.84 5.16 14.39; Cl99 6.67 5.96 18.36; Cl100 4.82 7.90 16.38; Cl101 3.50 5.10 17.47"}, "reactions": [{"sort": "scission of its Mo–Cl bond", "equation": "MoCl₅ → MoCl₄* + Cl*, opening one of the face's Si–O bonds", "reacting_bonds": {"where_the_path's_search_began": "with the molecule's Mo brought to an O atom bonded to two Si, and its Cl to a Si atom bonded to four O, across the bond between those", "bonds_to_form": ["Mo96–O90", "Cl99–Si71"], "bonds_to_break": ["Mo96–Cl99", "O90–Si71"]}, "outcome": "No barrier was found along this path. DFT followed it downhill to the reacted state. It starts 0.19 eV below the reactants apart, with the gas's nearest atom 3.0 Å from one of the surface's.", "clusters": "A value “on a cluster” is the slab's in HSE06-D3(BJ), plus the named method's less HSE06-D3(BJ)'s on H10Cl5MoO6Si4, which is cut from each structure around the reacting atoms, with H on its 10 cut bonds. A gas is its own cluster. Those runs are the DFT code's, all-electron and scalar-relativistic, with the functionals in x2c-TZVPPall with added diffuse functions, and with no counterpoise correction. Whatever the cluster leaves out, such as most of a molecule's binding by dispersion, stays the hybrid's. As a test of the cut, the change from r²SCAN+rVV10 to HSE06-D3(BJ) in the reaction energy differs by 0.17 eV between cluster and slab, or 5% of that value.", "values": [{"quantity": "reaction energy with all the products on the surface, from the reactants apart", "eV": {"r²SCAN+rVV10": -3.15, "HSE06-D3(BJ)": -3.44, "optB88-vdW": -3.0, "rev-vdW-DF2": -2.7, "ωB97M-V on a cluster": -3.4}, "agreement": "The slab's 4 methods with dispersion agree on the sign, and span 0.74 eV, or 23% of r²SCAN+rVV10's value."}], "states": [{"state": "the path's start", "is": "no minimum, but the point from which DFT's free relaxation began, as the potential's search placed it", "energy_eV": -0.19, "lengths_Å": {"Mo96–O90": 5.06, "Cl99–Si71": 4.07, "Mo96–Cl99": 2.3, "O90–Si71": 1.72}}, {"state": "the path's end", "is": "a minimum", "energy_eV": -3.15, "lengths_Å": {"Mo96–O90": 1.8, "Cl99–Si71": 2.03, "Mo96–Cl99": 4.76, "O90–Si71": 3.71}, "bonded_neighbours_Å": {"Si71": "O65 1.61, O78 1.62, O66 1.62, Cl99 2.03", "O90": "Si69 1.67, Mo96 1.80", "Mo96": "O90 1.80, Cl100 2.24, Cl98 2.24, Cl97 2.31, Cl101 2.34", "Cl99": "Si71 2.03"}, "bader_charges_e": {"Si71": 3.3, "O90": -1.25, "Mo96": 2.22, "Cl99": -0.78, "sum over the atoms from the gas": -0.38}, "moments_muB": {"cell": 1.0, "Mo96": 0.77}, "gap_eV": {"r²SCAN+rVV10": 0.84, "HSE06-D3(BJ)": 2.05}, "dipole_e_Å": -0.62}], "positions_Å": {"the path's end": "O65 10.80 2.06 13.35; O66 10.49 -0.54 13.91; Si69 5.97 -0.10 14.44; Si71 10.27 0.98 14.42; O78 8.72 1.36 14.70; O90 7.20 -1.00 15.11; Mo96 7.72 -1.69 16.69; Cl97 6.43 -0.19 17.88; Cl98 6.54 -3.39 17.56; Cl99 11.36 1.31 16.10; Cl100 9.52 -1.05 17.86; Cl101 9.10 -3.18 15.53"}}], "other_sorts_that_were_searched": [{"sort": "exchange of its Cl with the face's O–H", "equation": "O–H* + MoCl₅ → O–MoCl₄* + HCl", "outcome": "The potential ranked it behind those above, so DFT didn't follow it."}], "rates": {"about": "Rates are by transition-state theory, from each named method's energies on r²SCAN+rVV10's structures, with a value for each temperature. The spread is the range of the methods' logarithms. rev-vdW-DF2 and optB88-vdW are close kin, so their agreement shows little. Gases are ideal, with their translation, rigid rotation, symmetry number and spin. Calculated vibrations are r²SCAN+rVV10's harmonic ones, of the whole molecule and of the surface's light atoms that it engages. A small imaginary one counts as real, and any under 50 cm⁻¹ is raised to that. Every site is taken to cover 0.2 nm², to match the calculated one, to ignore its neighbours and to trap each molecule that strikes it while it's empty. Desorption follows from that by detailed balance. “At once” marks a constant over kT/h, about 10¹³ s⁻¹, where this theory fails and no spread is given. A reaction's rate is how fast an unreacted site is converted for good, if that were its only reaction. A product can fall back until its by-product leaves, or until a further step uses it up, which is assumed to take a second. Only the time that a site spends unreacted is counted, so a rate can exceed that step's. A reaction with no barrier, whose product lies below the bound molecule, is taken straight from the gas, with no wait as that molecule, so its rate is an upper limit. The rate includes the wait for a molecule, so it can't exceed the collisions, and methods that all reach that limit may still differ on the barrier. Tunnelling, other conformers and a weakly bound molecule's free gliding are left out, so the spread isn't the whole error. These are single steps on an ideal face, and not rates of growth.", "celsius": [150, 250, 350, 450], "log10_collisions_with_a_site_per_second": [4.2, 4.1, 4.1, 4.1], "the_whole_molecule": {"vibrations": "calculated", "entropy_of_adsorption_J_per_mol_K_at_250_C_and_1_bar": -197, "desorption": {"log10_prefactor_per_second_at_250_C": 18.2, "arrhenius_activation_energy_eV_at_250_C": {"r²SCAN+rVV10": 0.85, "rev-vdW-DF2": 0.66, "optB88-vdW": 0.91, "HSE06-D3(BJ)": 0.97}, "log10_rate_constant_per_second": {"rev-vdW-DF2": [10.3, 11.8, 12.8, "at once"], "optB88-vdW": [7.4, 9.5, 10.9, 11.8], "HSE06-D3(BJ)": [6.6, 8.8, 10.3, 11.4]}}, "log10_share_of_sites_taken_if_it_did_not_react": {"r²SCAN+rVV10": [-3.9, -5.9, -7.2, -8.2], "rev-vdW-DF2": [-6.1, -7.7, -8.7, -9.4], "optB88-vdW": [-3.2, -5.3, -6.8, -7.8], "HSE06-D3(BJ)": [-2.4, -4.7, -6.2, -7.3], "spread": [3.7, 3.0, 2.5, 2.1]}}, "reactions": [{"equation": "MoCl₅ → MoCl₄* + Cl*, opening one of the face's Si–O bonds", "note": "No barrier was found on the path to its product, so its rate is an upper limit.", "vibrations": "calculated", "log10_chance_that_a_colliding_molecule_reacts_before_it_leaves": {"r²SCAN+rVV10": [0.0, 0.0, 0.0, 0.0], "rev-vdW-DF2": [0.0, 0.0, 0.0, -0.1], "optB88-vdW": [0.0, 0.0, 0.0, 0.0], "HSE06-D3(BJ)": [0.0, 0.0, 0.0, 0.0], "spread": [0.0, 0.0, 0.0, 0.1]}, "log10_rate_per_site_per_second": {"r²SCAN+rVV10": [4.2, 4.1, 4.1, 4.1], "rev-vdW-DF2": [4.2, 4.1, 4.1, 4.0], "optB88-vdW": [4.2, 4.1, 4.1, 4.1], "HSE06-D3(BJ)": [4.2, 4.1, 4.1, 4.1], "spread": [0.0, 0.0, 0.0, 0.1]}}]}, "run_times": ["placing of the adsorbate's starts, by geometry alone: 2 s on 4 vCPUs (AMD EPYC).", "relaxations with a learned potential, and not DFT, 2 runs (101 atoms): 2 to 28 s each on one shared H100.", "anneals by molecular dynamics, and relaxations with a learned potential, and not DFT, 2 runs (101 atoms): 27 to 52 s each on one shared H100.", "search for poses with the learned potential PET-MAD-S 1.6.0 and D3 (101 atoms): 1,167 s on 16 vCPUs (AMD EPYC).", "r²SCAN+rVV10 relaxation, with the learned potential PET-MAD choosing the steps, 10 runs (95 to 101 atoms): 48 to 590 s each on 16 vCPUs (AMD EPYC, Intel Xeon).", "r²SCAN+rVV10 single point, with a search for lower electronic states, 6 runs (95 to 101 atoms): 47 to 660 s each on 16 vCPUs (AMD EPYC, Intel Xeon).", "r²SCAN+rVV10 relaxation of a molecule in the DFT code, with the learned potential PET-MAD choosing the steps (6 atoms): 104 s on 8 vCPUs (AMD EPYC).", "r²SCAN+rVV10 single point of a molecule in the DFT code, with a search for lower electronic states (6 atoms): 59 s on 8 vCPUs (AMD EPYC).", "search for the step's paths with the learned potential PET-MAD and D3(BJ), 2 runs (101 atoms): 2,350 to 2,710 s each on 16 vCPUs (AMD EPYC, Intel Xeon).", "first guesses at the step's saddles with the learned potential PET-MAD and D3(BJ), 2 runs (101 atoms): 455 to 544 s each on 16 vCPUs (AMD EPYC).", "searches for saddles and their ends with a learned potential, and not DFT, 6 runs (101 atoms): 28 to 303 s each on one shared H100.", "turning groups about their bonds, with no energies, 2 runs: 2 to 3 s each on 4 vCPUs (AMD EPYC, Intel Xeon).", "checks of the proposed structures with the learned potential PET-MAD and D3(BJ), 2 runs (101 atoms): 159 to 356 s each on 8 vCPUs (AMD EPYC).", "r²SCAN+rVV10 search for saddles and their ends in the DFT code, with the learned potential PET-MAD choosing the steps (101 atoms): 438 s on 32 vCPUs (AMD EPYC).", "rev-vdW-DF2 single point of a molecule in the DFT code, with a search for lower electronic states (6 atoms): 35 s on 8 vCPUs (AMD EPYC).", "optB88-vdW single point of a molecule in the DFT code, with a search for lower electronic states (6 atoms): 36 s on 8 vCPUs (AMD EPYC).", "HSE06-D3(BJ) single point of a molecule in the DFT code, with a search for lower electronic states (6 atoms): 16 s on one H200.", "rev-vdW-DF2 single point, with a search for lower electronic states, 3 runs (95 to 101 atoms): 122 to 259 s each on 16 vCPUs (Intel Xeon).", "optB88-vdW single point, with a search for lower electronic states, 3 runs (95 to 101 atoms): 40 to 201 s each on 16 vCPUs (AMD EPYC, Intel Xeon).", "HSE06-D3(BJ) single point, with a search for lower electronic states, 3 runs (95 to 101 atoms): 174 to 941 s each on 16 vCPUs (AMD EPYC, Intel Xeon).", "r²SCAN+rVV10 force constants by finite differences in the DFT code, 4 runs (95 to 101 atoms): 127 to 4,074 s each on 16 vCPUs (AMD EPYC, Intel Xeon).", "r²SCAN+rVV10 force constants by finite differences in the DFT code (6 atoms): 446 s on 8 vCPUs (AMD EPYC).", "single points of a molecule or a capped cluster in HSE06-D3(BJ), ωB97M-V, r²SCAN+rVV10, in a triple-zeta basis, in the DFT code, 2 runs (6 to 20 atoms): 13 to 33 s each on 8 vCPUs (AMD EPYC).", "single points of a molecule or a capped cluster in HSE06-D3(BJ), ωB97M-V, r²SCAN+rVV10, in a triple-zeta basis, in the DFT code (26 atoms): 349 s on 16 vCPUs (Intel Xeon)."]}